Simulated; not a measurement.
{"formula": "FeV2O6", "space_group": "C2/m", "property": "phonon spectrum", "method": {"name": "harmonic phonons by finite displacements in r²SCAN+U", "program": "The DFT code for the forces and phonopy 4.13 for the interpolation, with our own scripts for the force constants and sums", "known_error": "In our tests of r²SCAN on magnetic insulators, mostly with a U, the highest optical frequency at Γ, without any longitudinal shift, was typically 1% from the measured one and at worst 35% (17 crystals), and the entropy, which lacks the spins' part, up to 22% too low (4)."}, "notes": ["The force constants are from frozen waves at 6 distinct wavevectors, on a superlattice that is at least 6 Å across.", "The LO–TO splitting is from Born charges and ε∞ found by perturbation theory with PBEsol+U, on the crystal as relaxed in PBEsol+U, with a U of 3.5 eV on Fe and 2.4 eV on V, so the longitudinal modes and the highest frequency are less sure than the rest.", "The optical frequencies at Γ are without the shift of the longitudinal modes.", "The sums over the modes are given whether or not the crystal survives to each temperature, and leave out anharmonicity, thermal expansion and the spins' part.", "An instability between the calculated wavevectors could be missed, as could a weak one to a uniform strain.", "The Debye temperature is that of a Debye spectrum with the same mean frequency, and can lie far from the usual one, which rests on the sound waves.", "The dispersion's lines are in the reciprocal axes of the conventional cell, and run from Γ up to the wave that doubles the primitive cell. A point with * is interpolated, which is least sure for the lowest branches, and can make a real mode imaginary. At ζ = 0 the longitudinal modes have their shift for that direction. On a superlattice under 10 Å across, a low mode with * can be off by half or more, as one was in our test of HfVGe. Here the interpolation may well make the lowest modes too soft.", "Wavevectors q are in the reciprocal axes of the conventional cell.", "The remaining notes are on the crystal's structure and ground state.", "In our tests on oxides, the gap in r²SCAN with a U missed measured ones by 0.5 eV on average, and was about as often too wide as too narrow.", "r²SCAN+U can choose the wrong magnetic order, or give one to a crystal that really has none."], "caution": "Some of these results are doubtful; see the notes after them.", "values": {"has_imaginary_modes": false, "highest_frequency_cm-1": 964, "optical_frequencies_at_gamma_cm-1": [131, 146, 171, 180, 185, 212, 263, 281, 287, 292, 302, 310, 348, 373, 390, 439, 518, 521, 536, 728, 813, 815, 866, 926], "highest_longitudinal_frequency_at_gamma_cm-1": 963, "frequencies_at_zone_boundary_cm-1": {"q = (0, 0, 1/2)": [32, 79, 101, 101, 122, 155, 185, 211, 224, 266, 267, 267, 305, 307, 315, 343, 372, 395, 455, 518, 523, 574, 729, 793, 841, 924, 939], "q = (1, 0, 0)": [86, 106, 107, 107, 129, 166, 188, 193, 229, 240, 244, 251, 301, 308, 335, 349, 364, 423, 461, 514, 520, 521, 729, 825, 851, 935, 960], "q = (1, 0, 1/2)": [87, 96, 127, 142, 151, 155, 175, 188, 217, 240, 256, 281, 286, 304, 307, 334, 363, 401, 461, 515, 519, 554, 729, 858, 862, 909, 958], "q = (1/2, 1/2, 0)": [118, 123, 140, 142, 173, 180, 183, 201, 222, 247, 248, 321, 348, 350, 362, 397, 420, 426, 430, 486, 494, 747, 762, 849, 852, 882, 902], "q = (1/2, 1/2, 1/2)": [122, 134, 147, 160, 171, 188, 188, 193, 220, 245, 248, 298, 340, 360, 363, 376, 420, 426, 451, 485, 493, 752, 771, 818, 856, 898, 898]}, "dispersion_cm-1": {"(ζ, 0, 0)": {"ζ = 0": [0, 0, 0, 131, 146, 180, 184, 212, 234, 263, 281, 287, 292, 302, 310, 348, 383, 392, 439, 518, 521, 536, 728, 815, 866, 926, 958], "ζ = 1/2*": [36, 65, 73, 124, 142, 172, 186, 206, 228, 255, 259, 263, 300, 305, 327, 348, 374, 416, 440, 516, 520, 528, 729, 819, 862, 930, 960], "ζ = 1": [86, 106, 107, 107, 129, 166, 188, 193, 229, 240, 244, 251, 301, 308, 335, 349, 364, 423, 461, 514, 520, 521, 729, 825, 851, 935, 960]}, "(0, ζ, 0)": {"ζ = 0": [0, 0, 0, 133, 146, 171, 180, 185, 212, 263, 287, 292, 300, 302, 327, 348, 373, 390, 439, 521, 536, 728, 813, 815, 816, 866, 926], "ζ = 1/2*": [123, 129, 140, 164, 167, 171, 191, 203, 205, 237, 252, 327, 343, 350, 365, 392, 418, 426, 438, 480, 501, 745, 779, 816, 866, 893, 896], "ζ = 1": [86, 106, 107, 107, 129, 166, 188, 193, 229, 240, 244, 251, 301, 308, 335, 349, 364, 423, 461, 514, 520, 521, 729, 825, 851, 935, 960]}, "(0, 0, ζ)": {"ζ = 0": [0, 0, 0, 131, 146, 176, 180, 194, 212, 263, 281, 292, 297, 302, 310, 348, 375, 413, 439, 518, 521, 568, 728, 815, 820, 926, 931], "ζ = 1/4*": [21, 47, 70, 121, 133, 164, 183, 202, 219, 263, 276, 278, 303, 310, 313, 339, 375, 402, 449, 518, 522, 571, 729, 800, 834, 925, 936], "ζ = 1/2": [32, 79, 101, 101, 122, 155, 185, 211, 224, 266, 267, 267, 305, 307, 315, 343, 372, 395, 455, 518, 523, 574, 729, 793, 841, 924, 939]}}, "density_of_states": {"bin_width_cm-1": 50, "percent_of_modes": [1, 3, 10, 13, 10, 7, 10, 9, 7, 6, 3, 1, 0, 1, 2, 3, 4, 5, 5, 0]}, "mean_frequency_cm-1": 398, "mean_frequency_by_element_cm-1": {"Fe": 180, "V": 379, "O": 441}, "debye_temperature_of_the_mean_frequency_K": 764, "widest_gap_cm-1": 0, "zero_point_energy_meV_per_atom": 74.1, "vibrational_free_energy_meV_per_atom": {"50 K": 74, "100 K": 73, "200 K": 64, "298 K": 49, "600 K": -33, "1000 K": -195}, "vibrational_entropy_J_per_K_mol_atoms": {"50 K": 1.0, "100 K": 4.2, "200 K": 11.8, "298 K": 18.3, "600 K": 32.8, "1000 K": 44.8}, "isochoric_heat_capacity_J_per_K_mol_atoms": {"50 K": 2.4, "100 K": 7.5, "200 K": 14.4, "298 K": 18.2, "600 K": 22.6, "1000 K": 24.0}, "isochoric_specific_heat_at_298_K_J_per_g_K": 0.645, "mean_on_site_force_constant_N_per_m": {"Fe": 136, "V": 622, "O": 245}, "rms_displacement_along_one_axis_at_298_K_Å": null, "rms_displacement_along_one_axis_at_0_K_Å": null, "rms_displacement_by_axis_at_298_K_Å": null}, "measured": ["Measured on Fe(VO3)2 (phase not stated): standard entropy 197 J/(mol K) (298 K)."], "structure": {"cell": {"a": 9.302, "b": 3.493, "c": 6.699, "beta": 110.43}, "sites": [["Fe", "2a", 0, 0, 0], ["V", "4i", 0.1973, 0, 0.6592], ["O", "4i", 0.0398, 0, 0.7256], ["O", "4i", 0.3049, 0, 0.4327], ["O", "4i", 0.3466, 0, 0.886]], "relaxed_in": "r²SCAN+U (U = 2.5 eV on Fe and 1 eV on V)", "starting_structure": "a calculated one from the Alexandria database"}, "ground_state": {"method": "r²SCAN+U", "program": "dft", "energy_above_hull_meV_per_atom": 13, "magnetic_order": "antiferromagnetic", "kind_of_order_is_decided_in_this_method": false}, "notes_on_the_results": {"notes": ["No mode is imaginary at the wavevectors that were calculated. Between them the interpolation dips to 9i cm⁻¹ in a few modes, which is probably its own error.", "The zone's boundary is listed only where a wave doubles the cell. The softest mode there has 39% of its kinetic energy on V, 34% on O and 26% on Fe.", "The spectrum has no gap wider than 6 cm⁻¹.", "The displacements are unsettled and may be far off, and the sums at 50 to 200 K are less sure than the rest, since they rest on the longest waves, which the interpolation makes too soft.", "The forces are those of its calculated antiferromagnetic order at 0 K.", "The remaining notes are on the crystal's structure and ground state.", "The magnetic order is undecided, since the lowest states are too close to rank with confidence."]}, "run_times": {"this_property": ["r²SCAN+U single point, 81 runs (spin-polarised): from 11 s (18 atoms, 120 k-points) to 2.6 min (36 atoms, 60 k-points) on 16 vCPUs, summing to 94 min.", "PBEsol+U single point, 4 runs (18 atoms, spin-polarised): from 6 s (36 k-points, light settings) to 22 s (54 k-points) on 4 vCPUs (Intel Xeon), summing to 50 s.", "PBEsol+U single point (18 atoms, 225 k-points, spin-polarised): 18 s on 16 vCPUs (Intel Xeon).", "PBEsol+U search for the lowest filling of the orbitals, 2 runs (18 atoms, 15 k-points, spin-polarised, light settings): 13 to 62 s each on 4 vCPUs (Intel Xeon).", "PBEsol+U relaxation (18 atoms, 54 k-points, spin-polarised, 10 steps): 23 s on 16 vCPUs (Intel Xeon).", "PBEsol+U single point with band energies, 3 runs (18 atoms, 225 k-points, spin-polarised): from 18 s (bands at 15 k-points) to 44 s (bands at 103 k-points) on 16 vCPUs (Intel Xeon), summing to 86 s.", "PBEsol+U DFPT permittivity and Born charges with their ground state (18 atoms, 96 k-points, further k-points of its own for the field's response, spin-polarised): 3.0 min on 16 vCPUs (Intel Xeon).", "phonopy, phonon spectrum and thermal properties from given force constants (9 atoms): 6 s on 4 vCPUs (AMD EPYC).", "phonopy, phonon density of states from given force constants (9 atoms): 4 s on 4 vCPUs (AMD EPYC).", "phonopy, phonon dispersion from given force constants (9 atoms): 2 s on 4 vCPUs (AMD EPYC).", "Together these used 27 vCPU-hours."]}}